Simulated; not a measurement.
{"formula": "Cu2HfSe3", "space_group": "C2/m", "property": "dielectric response", "method": {"name": "r²SCAN perturbation theory, at 0 K", "program": "dft", "known_error": "In our tests against measurements, in r²SCAN, electronic permittivities over 5, in transition metals' compounds, were typically 16% too high (12 crystals), and static ones under 20 in those compounds were 13% off (10, mostly measured at room temperature)."}, "notes": ["In our tests on crystals that have gaps under 1.5 eV and no Pb or Bi, the electronic permittivity was up to 40% off.", "Our six compounds of Cu had electronic permittivities 15 to 38% too high.", "The indices and the reflectance, at normal incidence, hold well below the gap and above the vibrations, and the polarisability is by Clausius and Mossotti's relation. A single permittivity is a mean over directions, and the single index and the reflectance follow from the mean electronic permittivity. The principal indices are listed lowest first, and the birefringence is their spread.", "Tensors have x along a and y in the plane of a and b, and a Born tensor is that of the atom at its site's listed position, with a row for each direction of the field. An element's sites are numbered in the structure's order.", "The listed frequencies are harmonic, at Γ and transverse, with each degenerate set given once. Stability away from Γ wasn't calculated.", "The values leave out spin–orbit coupling.", "The remaining notes are on the crystal's structure and ground state.", "r²SCAN puts Cu's and Ag's filled d levels too high, so such a compound's gap is typically 0.6 to 1.1 eV too narrow, and can close."], "caution": "Some of these results are doubtful; see the notes after them.", "values": {"static_permittivity": 14.6, "electronic_permittivity": 9.62, "ionic_permittivity": 5.0, "refractive_index": 3.1, "principal_refractive_indices": [2.886, 3.121, 3.285], "birefringence": 0.399, "reflectance_below_the_gap": 0.263, "electronic_polarisability_Å3_per_formula_unit": 22.2, "static_permittivity_tensor": [[11.4, 0, 0.8], [0, 21.8, 0], [0.8, 0, 10.6]], "electronic_permittivity_tensor": [[9.15, 0, 0.7], [0, 10.8, 0], [0.7, 0, 8.92]], "born_charges_e": [{"site": "Cu1", "mean": 0.41, "tensor": [[0.63, 0, 0.24], [0, 0.19, 0], [0.1, 0, 0.4]]}, {"site": "Cu2", "mean": 0.81, "tensor": [[0.59, 0, -0.14], [0, 1.02, 0], [0, 0, 0.84]]}, {"site": "Hf", "mean": 4.07, "tensor": [[3.47, 0, 0.1], [0, 5.65, 0], [0.04, 0, 3.1]]}, {"site": "Se1", "mean": -1.77, "tensor": [[-1.45, 0, -0.76], [0, -2.81, 0], [-0.25, 0, -1.05]]}, {"site": "Se2", "mean": -2.4, "tensor": [[-1.99, 0, 0.23], [0, -3.08, 0], [-0.1, 0, -2.12]]}, {"site": "Se3", "mean": -1.13, "tensor": [[-1.24, 0, 0.32], [0, -0.96, 0], [0.21, 0, -1.17]]}], "infrared_active_frequencies_cm-1": [43, 64, 78, 107, 112, 118, 133, 170, 175, 179, 187, 196, 209, 214, 244], "permittivity_that_each_adds": [0.12, 0.04, 0.04, 2.63, 0.01, 0.06, 0.1, 0.86, 0.51, 0.18, 0.02, 0.01, 0.16, 0.17, 0.09], "other_optical_frequencies_cm-1": [43, 57, 78, 79, 107, 108, 118, 135, 140, 143, 165, 169, 184, 195, 199, 217, 224, 245], "highest_polar_longitudinal_frequency_cm-1": 249}, "structure": {"cell": {"a": 19.151, "b": 3.855, "c": 6.842, "beta": 96.83}, "sites": [["Cu", "4i", 0.045, 0, 0.1596], ["Cu", "4i", 0.2906, 0, 0.5587], ["Hf", "4i", 0.3524, 0, 0.9525], ["Se", "4i", 0.0848, 0, 0.8328], ["Se", "4i", 0.2459, 0, 0.2153], ["Se", "4i", 0.4161, 0, 0.6451]], "relaxed_in": "r²SCAN", "starting_structure": "a calculated one, made by putting other elements into a structure from the Materials Project or the Crystallography Open Database and relaxing it with the learned potential PET-OMat"}, "ground_state": {"method": "r²SCAN", "program": "dft", "energy_above_hull_meV_per_atom": 0, "magnetic_order": "none"}, "notes_on_the_results": {"notes": ["The k-mesh may be coarse for the vibrations. It wasn't refined further, since a small error in their forces would change the static permittivity by under 4%.", "The least direct gap is only 0.81 eV in r²SCAN, whose gaps are usually too narrow, so the electronic permittivity and the figures that grow with it may be too large. In our tests r²SCAN's ε∞ was 7% above measurement in GaAs, but 29% in Cu₂O, whose band edge has d states.", "Of the 5.00 that the ions add to the mean permittivity, 2.63 comes from the vibration at 107 cm⁻¹ (kinetic energy 78% Se and 17% Hf), 0.86 from that at 170 cm⁻¹ (76% Se and 24% Hf) and 0.51 from that at 175 cm⁻¹ (58% Se, 23% Cu and 19% Hf). The lowest vibration that adds 0.1 or more is at 43 cm⁻¹ (87% Cu), and adds 0.12. The polar vibrations' mean frequency, weighted by what each adds and taken over inverse squares, is 114 cm⁻¹.", "The lowest optical vibration's kinetic energy is 42% Hf, 37% Se and 21% Cu, and the highest one's 56% Se, 30% Cu and 13% Hf.", "The structure's symmetry forbids piezoelectricity."]}, "run_times": {"this_property": ["r²SCAN DFPT Γ-point phonons, permittivity and Born charges with their ground state (12 atoms, 135 k-points, 600-point k-mesh for the density and further k-points of its own for the field's response): 11 min on 16 vCPUs (Intel Xeon)."]}}